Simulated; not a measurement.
{"material": "amorphous SiO₂/largely crystalline HfO₂ with an oxide layer of 50% Lu and 50% Mg", "family": "dipole layers between amorphous silica and largely crystalline hafnia", "design": {"dopant": "Mg", "codopant": "Lu", "share": 50}, "added_cations_1e14_per_cm2": {"Lu": 3.63, "Mg": 3.63}, "method": "Learned potentials made this structure. NEP89 quenched the two films, and PET-MAD relaxed them, and then, with every mass set to 25 u, melted the middle of the stack at 5000 K, held it at 3200 K for 4.5 ps, cooled it to 1400 K in 9 ps and then to 100 K, and relaxed it. r²SCAN at 500 eV (PAW, Γ point, dipole correction) then relaxed it for up to 12 steps, towards 0.12 eV/Å. Atoms tagged 0 stayed where the potentials put them, and those tagged 2 moved as one body. The undoped stacks' and crystalline oxides' values were calculated beforehand in the DFT code, with the same PAW files. A threshold shift is the vacuum step of a blank, which is the same stack with a layer of HfO₂, less this stack's.", "check_against_measurements": "This method missed its check: for six elements, differences between mean shifts were 0.32 V off, where 0.25 was allowed and predicting no change gives 0.44. That supports a large change's direction, and not its size. The other quantities are unchecked. No measured shift was compared for Lu.", "limits": "There is no silicon channel, gate metal or fixed charge, and the layer was put at the interface by hand. The potentials have no explicit long-range electrostatics. PET-MAD's energies favour large dipoles more than r²SCAN's do, so it probably exaggerates differences between layers. The slab's free faces can set its gap. The melt's height is fixed by an assumed volume for each oxide, which the added thickness mostly repeats.", "note": "This is one small glass. Its step scatters from glass to glass by 0.6 to 1.2 V, depending on the layer, so only the mean of many is a prediction. A state's shares are as the DFT code divides it among the atoms, and another division would give other shares.", "zero_of_the_shifts": "The blank only adds HfO₂ to HfO₂, which should shift nothing, yet its vacuum step lies 0.26 ± 0.05 V from that of the stack with no layer, for an unknown cause. So the zero of these shifts is unsure by about that much, and those from the blank were mostly more negative than the measured ones.", "threshold_shift_of_all_cells_V": {"mean": -0.289, "standard_error": 0.077, "cells": 128, "mean_from_the_stack_with_no_layer": -0.025}, "r2SCAN": {"vacuum_step_hafnia_less_silica_eV": -0.905, "slab_gap_eV": 4.3, "highest_filled_state_shares": {"O": 0.94, "Si": 0.04, "Hf": 0.0, "Lu": 0.01, "Mg": 0.01}, "lowest_empty_state_shares": {"O": 0.64, "Si": 0.13, "Hf": 0.09, "Lu": 0.04, "Mg": 0.1}, "threshold_shift_V": -0.924, "largest_force_left_eV_per_angstrom": 0.107, "dopants": {"Lu": {"effective_coordination_number": 5.53, "oxygen_bond_angstrom": 2.213, "share_of_its_oxygens_on_Si": 0.27, "share_of_its_oxygens_on_Hf": 0.77}, "Mg": {"effective_coordination_number": 3.89, "oxygen_bond_angstrom": 1.999, "share_of_its_oxygens_on_Si": 0.67, "share_of_its_oxygens_on_Hf": 0.67}}, "Si_O_Si_bridges": 41, "oxygens_on_one_Si": 14, "O_O_bonds": 0}, "structure_from_the_learned_potentials": {"cell_angstrom": [10.5, 10.5, 28.0], "elements": "O O Si O O Si O O O O Si Si O Si O O Si Si Si O Si O O O Si Si O O O O Si Si O O O O Si O O O O O Si O Si Si O Si O O O O Si O O O O O O O O Si O Si Si Si O O Si O O O O O Hf O O O O O O Hf Hf Hf Hf O Hf Hf O O O O O O O Hf O Hf O O O O O O Hf O Hf Hf O O Hf O Hf O O O O O Hf Hf Hf O O Hf O O O Hf O O O Hf Hf O O Hf O O O O Hf Hf O O Lu O O O O O Mg Lu Lu O Mg O Mg Mg O O Lu O", "tags": "100111001101111001110010100101000110100000010100001100010110011111110101211221212111122111112222212112211222112221221111111122221112212212112222111111111111111111", "positions_angstrom": [[9.736, 7.162, 11.699], [4.109, 6.675, 7.249], [1.584, 4.051, 7.772], [8.863, 9.771, 11.811], [8.858, 4.715, 11.305], [2.254, 4.499, 10.72], [2.352, 7.379, 5.496], [8.678, 5.124, 7.389], [1.442, 3.434, 14.059], [8.97, 3.152, 9.444], [1.629, 8.667, 6.216], [10.048, 5.621, 11.998], [0.188, 9.034, 10.11], [1.723, 8.897, 9.476], [7.949, 1.762, 11.228], [1.655, 8.47, 7.843], [7.398, 9.168, 8.305], [9.524, 9.461, 14.224], [7.684, 0.153, 11.179], [6.984, 5.892, 18.489], [3.836, 0.393, 6.074], [2.869, 3.189, 7.304], [1.153, 5.358, 11.563], [0.127, 3.354, 7.608], [4.83, 2.598, 16.346], [7.943, 5.652, 6.025], [7.91, 9.407, 5.205], [2.446, 7.948, 10.563], [6.96, 10.434, 7.385], [2.255, 10.447, 9.491], [5.672, 6.67, 7.669], [6.789, 10.482, 5.764], [5.194, 10.15, 5.524], [4.296, 1.697, 9.996], [10.039, 5.079, 13.533], [5.534, 3.272, 6.43], [10.094, 8.75, 11.57], [0.074, 8.82, 5.728], [6.182, 8.06, 8.365], [6.534, 6.389, 6.338], [7.602, 4.289, 5.153], [2.514, 9.981, 5.822], [3.943, 3.288, 6.075], [4.689, 9.638, 9.802], [9.007, 8.393, 5.931], [4.408, 2.64, 11.261], [3.984, 0.674, 7.68], [2.973, 6.073, 6.243], [8.116, 2.613, 7.056], [3.692, 1.853, 5.32], [2.863, 3.221, 11.524], [1.554, 4.104, 9.375], [9.042, 3.619, 7.904], [3.614, 4.779, 5.421], [7.008, 1.477, 5.12], [0.277, 9.201, 13.007], [8.846, 6.849, 5.378], [8.589, 8.17, 14.197], [5.604, 6.61, 11.065], [8.65, 8.45, 7.53], [5.913, 5.393, 8.637], [3.832, 0.312, 9.245], [6.357, 10.266, 11.982], [8.952, 3.071, 11.046], [10.378, 3.462, 13.684], [5.232, 5.329, 10.188], [0.191, 9.508, 15.393], [3.549, 5.422, 10.334], [7.038, 2.917, 5.89], [7.563, 9.799, 9.77], [1.665, 5.462, 6.994], [4.686, 1.954, 12.708], [0.639, 6.078, 22.874], [9.382, 7.791, 17.277], [3.226, 4.369, 18.626], [8.279, 7.82, 20.865], [5.559, 0.824, 21.06], [5.052, 3.852, 17.369], [8.324, 2.568, 22.819], [6.738, 7.989, 16.849], [0.634, 2.579, 22.879], [7.992, 1.719, 15.676], [5.514, 9.645, 17.319], [3.077, 7.695, 18.715], [2.309, 5.24, 14.946], [0.632, 9.581, 22.88], [7.032, 4.319, 22.446], [7.929, 7.698, 18.652], [6.938, 0.631, 17.02], [8.596, 0.284, 14.386], [8.322, 3.388, 16.998], [9.444, 5.992, 19.181], [8.279, 4.317, 20.861], [8.324, 9.565, 22.825], [5.558, 4.324, 21.056], [1.781, 7.83, 22.451], [0.309, 0.826, 21.063], [3.053, 1.094, 18.72], [3.029, 7.836, 20.864], [4.123, 2.66, 19.36], [1.97, 2.901, 18.081], [8.279, 0.816, 20.867], [5.558, 7.827, 21.058], [9.486, 2.634, 19.193], [4.858, 10.347, 13.44], [0.307, 7.829, 21.064], [4.443, 2.575, 21.346], [7.03, 7.82, 22.45], [2.946, 0.134, 13.869], [5.471, 3.86, 10.91], [1.779, 0.829, 22.454], [8.328, 6.064, 22.82], [9.695, 2.574, 21.348], [6.128, 2.531, 15.286], [5.882, 2.572, 22.874], [3.075, 9.581, 22.824], [5.596, 9.753, 15.144], [4.224, 8.02, 17.122], [7.784, 4.002, 18.822], [0.005, 9.627, 17.428], [0.297, 6.341, 17.754], [9.4, 0.907, 17.098], [3.684, 5.131, 13.445], [8.008, 0.808, 18.784], [3.03, 4.327, 20.86], [3.08, 6.079, 22.815], [3.077, 2.582, 22.822], [9.697, 6.073, 21.348], [4.004, 9.69, 19.047], [3.722, 3.11, 15.252], [4.348, 6.124, 19.17], [9.693, 9.576, 21.351], [7.028, 0.819, 22.451], [6.82, 9.485, 18.922], [5.886, 6.073, 22.87], [4.447, 6.076, 21.342], [1.4, 8.1, 17.674], [0.309, 4.324, 21.062], [4.355, 1.163, 17.057], [1.438, 0.334, 17.941], [1.784, 4.327, 22.449], [4.442, 9.576, 21.349], [5.882, 9.572, 22.877], [3.03, 0.833, 20.867], [6.632, 7.83, 14.678], [0.543, 4.92, 16.41], [6.006, 5.862, 15.003], [2.135, 7.104, 14.148], [1.822, 5.927, 18.972], [10.108, 2.755, 12.189], [5.228, 4.233, 14.247], [0.003, 2.845, 17.232], [3.365, 6.934, 12.255], [9.422, 9.626, 19.182], [5.66, 8.563, 10.931], [6.834, 2.373, 19.188], [2.866, 2.16, 13.722], [1.806, 9.05, 14.309], [3.2, 5.496, 16.694], [4.783, 8.425, 12.89], [5.381, 6.09, 17.021], [9.596, 2.758, 14.876]]}, "structure_after_r2SCAN": {"cell_angstrom": [10.5, 10.5, 28.0], "elements": "O O Si O O Si O O O O Si Si O Si O O Si Si Si O Si O O O Si Si O O O O Si Si O O O O Si O O O O O Si O Si Si O Si O O O O Si O O O O O O O O Si O Si Si Si O O Si O O O O O Hf O O O O O O Hf Hf Hf Hf O Hf Hf O O O O O O O Hf O Hf O O O O O O Hf O Hf Hf O O Hf O Hf O O O O O Hf Hf Hf O O Hf O O O Hf O O O Hf Hf O O Hf O O O O Hf Hf O O Lu O O O O O Mg Lu Lu O Mg O Mg Mg O O Lu O", "tags": "100111001101111001110010100101000110100000010100001100010110011111110101211221212111122111112222212112211222112221221111111122221112212212112222111111111111111111", "positions_angstrom": [[9.785, 7.243, 11.665], [4.109, 6.675, 7.249], [1.584, 4.051, 7.772], [8.977, 9.848, 11.77], [8.904, 4.785, 11.291], [2.306, 4.583, 10.692], [2.352, 7.379, 5.496], [8.678, 5.124, 7.389], [1.685, 3.672, 13.906], [8.986, 3.202, 9.443], [1.629, 8.667, 6.216], [10.103, 5.705, 11.961], [0.202, 9.086, 10.018], [1.741, 8.947, 9.441], [8.068, 1.825, 11.234], [1.655, 8.47, 7.843], [7.398, 9.168, 8.305], [9.742, 9.678, 14.104], [7.798, 0.221, 11.15], [7.35, 6.159, 18.329], [3.836, 0.393, 6.074], [2.869, 3.189, 7.304], [1.196, 5.442, 11.512], [0.127, 3.354, 7.608], [5.117, 2.871, 16.18], [7.943, 5.652, 6.025], [7.91, 9.407, 5.205], [2.455, 8.003, 10.524], [6.96, 10.434, 7.385], [2.284, 10.492, 9.483], [5.672, 6.67, 7.669], [6.789, 10.482, 5.764], [5.194, 10.15, 5.524], [4.313, 1.797, 9.922], [10.096, 5.152, 13.49], [5.534, 3.272, 6.43], [10.192, 8.815, 11.508], [0.074, 8.82, 5.728], [6.182, 8.06, 8.365], [6.534, 6.389, 6.338], [7.602, 4.289, 5.153], [2.514, 9.981, 5.822], [3.943, 3.288, 6.075], [4.739, 9.732, 9.847], [9.007, 8.393, 5.931], [4.471, 2.725, 11.194], [3.984, 0.674, 7.68], [2.973, 6.073, 6.243], [8.116, 2.613, 7.056], [3.692, 1.853, 5.32], [2.946, 3.317, 11.488], [1.588, 4.133, 9.37], [9.042, 3.619, 7.904], [3.614, 4.779, 5.421], [7.008, 1.477, 5.12], [0.463, 9.331, 12.872], [8.846, 6.849, 5.378], [8.861, 8.35, 14.152], [5.655, 6.697, 11.023], [8.65, 8.45, 7.53], [5.913, 5.393, 8.637], [3.858, 0.369, 9.253], [6.489, 10.345, 11.968], [9.052, 3.146, 11.039], [10.612, 3.589, 13.605], [5.269, 5.395, 10.181], [0.424, 9.787, 15.246], [3.596, 5.499, 10.278], [7.038, 2.917, 5.89], [7.606, 9.8, 9.768], [1.665, 5.462, 6.994], [4.798, 2.02, 12.608], [1.009, 6.37, 22.696], [9.723, 8.065, 17.112], [3.574, 4.65, 18.479], [8.65, 8.111, 20.688], [5.929, 1.116, 20.883], [5.382, 4.121, 17.191], [8.694, 2.859, 22.642], [7.061, 8.261, 16.7], [1.004, 2.87, 22.702], [8.235, 1.954, 15.541], [5.807, 9.913, 17.189], [3.405, 7.969, 18.551], [2.589, 5.404, 14.881], [1.002, 9.873, 22.703], [7.402, 4.61, 22.269], [8.283, 7.963, 18.482], [7.156, 0.953, 16.902], [8.789, 0.483, 14.24], [8.642, 3.612, 16.81], [9.813, 6.29, 19.007], [8.65, 4.608, 20.684], [8.694, 9.856, 22.648], [5.929, 4.616, 20.879], [2.152, 8.121, 22.274], [0.679, 1.118, 20.886], [3.348, 1.403, 18.543], [3.4, 8.127, 20.687], [4.467, 2.922, 19.178], [2.308, 3.218, 17.944], [8.65, 1.108, 20.69], [5.929, 8.119, 20.881], [9.859, 2.929, 19.012], [4.96, 10.493, 13.369], [0.677, 8.12, 20.887], [4.814, 2.866, 21.169], [7.4, 8.111, 22.272], [3.075, 0.313, 13.851], [5.543, 3.937, 10.885], [2.15, 1.12, 22.277], [8.699, 6.355, 22.643], [10.065, 2.865, 21.171], [6.386, 2.805, 15.088], [6.253, 2.864, 22.696], [3.445, 9.872, 22.647], [5.82, 10.005, 15.034], [4.551, 8.268, 16.963], [8.174, 4.267, 18.639], [0.324, 9.912, 17.276], [0.646, 6.614, 17.571], [9.612, 1.103, 16.963], [3.913, 5.297, 13.302], [8.294, 1.058, 18.64], [3.4, 4.619, 20.683], [3.45, 6.371, 22.638], [3.447, 2.874, 22.645], [10.067, 6.365, 21.17], [4.314, 9.985, 18.853], [3.961, 3.376, 15.132], [4.7, 6.411, 19.004], [10.063, 9.868, 21.174], [7.398, 1.111, 22.274], [7.152, 9.751, 18.77], [6.256, 6.364, 22.693], [4.817, 6.367, 21.165], [1.732, 8.413, 17.528], [0.679, 4.615, 20.885], [4.621, 1.446, 16.882], [1.702, 0.762, 17.642], [2.154, 4.618, 22.272], [4.812, 9.868, 21.172], [6.252, 9.864, 22.7], [3.4, 1.125, 20.69], [6.87, 8.102, 14.54], [0.875, 5.132, 16.276], [6.28, 6.128, 14.852], [2.312, 7.242, 14.075], [2.162, 6.226, 18.8], [10.261, 2.864, 12.132], [5.505, 4.519, 14.088], [0.359, 2.977, 17.063], [3.488, 7.068, 12.183], [9.774, 9.9, 19.028], [5.787, 8.663, 10.92], [7.199, 2.675, 19.051], [3.058, 2.331, 13.687], [1.988, 9.195, 14.201], [3.537, 5.769, 16.566], [4.86, 8.578, 12.826], [5.722, 6.357, 16.895], [10.01, 2.787, 14.834]]}, "run_times": ["melt and quench of 2 cells with the learned potential PET-MAD, 64 runs (162 atoms): 2,270 to 4,951 s each on 4 vCPUs (AMD EPYC, Intel Xeon).", "r²SCAN relaxation, 128 runs (162 atoms): 87 to 965 s each on 16 vCPUs (AMD EPYC, Intel Xeon).", "HSE06 single point, 4 runs (162 atoms): 624 to 1,263 s each on 16 vCPUs (AMD EPYC, Intel Xeon)."]}